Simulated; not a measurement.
{"formula": "Ca10(PO4)6S", "space_group": "P-3", "property": "Bader charges", "method": {"name": "r²SCAN, with Bader's analysis of the density", "program": "our DFT code", "known_error": "In our tests on over 100 crystals, our DFT code's and VASP's mean charges of an element differed by 0.01 e in the median, and by about 0.3 e at most, in perchlorates, where our DFT code's match a calculation with all the electrons."}, "notes": ["A Bader charge is not an oxidation state: in a salt it's usually smaller, and in an alloy it also counts how the atoms share the space.", "Our own script averages the atoms' charges, and gives any maximum of the density on a bond between two like atoms of a non-metal or metalloid to those atoms.", "The remaining notes are on the crystal's structure and ground state.", "The gap in r²SCAN is typically 20 to 30% too narrow, by our tests."], "structure": {"cell": {"a": 9.455, "c": 6.817}, "sites": [["Ca", "2d", "1/3", "2/3", 0.0137], ["Ca", "2d", "1/3", "2/3", 0.521], ["Ca", "6g", -0.0105, 0.2467, 0.2453], ["P", "6g", 0.0285, 0.6294, 0.2528], ["O", "6g", 0.069, 0.7632, 0.4076], ["O", "6g", 0.1006, 0.7138, 0.0557], ["O", "6g", 0.1153, 0.5314, 0.301], ["O", "6g", 0.1579, 0.4832, 0.7564], ["S", "1a", 0, 0, 0]], "relaxed_in": "r²SCAN", "starting_structure": "a calculated one from the Materials Project"}, "values": {"mean_charges_e": {"Ca": 1.65, "P": 3.87, "O": -1.59, "S": -1.5}, "mean_basin_volumes_Å3": {"Ca": 12.1, "P": 2.7, "O": 14.8, "S": 33.8}}, "ground_state": {"method": "r²SCAN", "program": "our DFT code", "energy_above_hull_meV_per_atom": 0, "magnetic_order": "none"}, "run_times": {"this_property": ["Our DFT code, r²SCAN single point with Bader charges (41 atoms, 96 k-points): 27 s on 16 vCPUs (AMD EPYC)."]}}